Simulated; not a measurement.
{"property": "capture of carriers at a defect's level", "host": "monoclinic HfO₂", "formula": "HfO2", "space_group": "P2_1/c", "defect": "W on a site of Hf next to Zr on a site of Hf", "symbol": "W_Hf–Zr_Hf", "level": "(-2/-3)", "method": "Every value is calculated by DFT, and not measured, in our plane-wave PAW DFT code. Each is under its method's name: the screened hybrid HSE06; DD-r²SCAN, which is r²SCAN with a share of 1/ε∞ = 0.22 of unscreened exact exchange; the middle-range hybrid HISS; or plain r²SCAN, whose gap is too narrow. The cell has 144 sites, on r²SCAN's lattice, with one mean-value k-point and smooth cutoffs centred on 510 eV (HSE06 and HISS) and 540 eV (DD-r²SCAN and r²SCAN). Each charge's start came from a search of many sites, shapes and spins in r²SCAN and HSE06, on an earlier build. HSE06 relaxed those starts. To find two states that a downhill path joins, one charge's structure is then given the other charge and relaxed. Each method relaxed both states at those spins, and followed each along the line through the minima, with closed shells kept unpolarised. Lower electronic states were searched for at both minima's structures, and not at the other points. The points take a looser SCF tolerance than the default, which moved a test's energy by under 0.2 meV. Where the carrier leaves its orbital on the defect, the difference of the two curves is extended as a straight line. Levels have Kumagai and Oba's correction (Phys. Rev. B 89, 195205), and count from that method's own band edges. The ions beyond the cell are added, as a second vibration that a point charge displaces, to the relaxation energies, Huang–Rhys factors, light, barriers and cross-sections. Cross-sections follow Alkauskas, Yan and Van de Walle (Phys. Rev. B 90, 075202), on each method's anharmonic curves. All take HSE06's electron–phonon coupling with the bands within 26 meV of the edge, uncorrected for the cell's charge, and a point charge's Sommerfeld factor at HSE06's harmonic mean mass. That analysis is by our own code. There is no spin–orbit coupling, dispersion term, vibrational entropy or narrowing of the gap by vibrations.", "lab_check": {"result": "This kind missed most of the marks that were set before it was compared with measurements. Only its levels passed. The figures are HSE06's, mostly for Si, Ge and GaN, and no gate oxide or silicon nitride was checked.", "levels": "Passed in HSE06 and DD-r²SCAN, and missed in the other two. 55 of 57 were found, and missed by 0.13 eV on average (10% of the gap), and by up to 0.67. DD-r²SCAN's missed by 0.13, HISS's by 0.18 and r²SCAN's by 0.28. Differences within a host missed by 0.14 eV, which is 90% of their mean size, though those over 0.2 eV had the right sign in 93% of pairs. The only three in oxides (Ga₂O₃ and ZnO) were all about 0.4 eV too shallow (34 to 71% of their depth). HSE06's gaps of GaN and AlN are 8% too narrow, and the other hybrids' 5 to 16% too wide. Oxides' gaps may be further off.", "relaxation_energies": "Missed. 20 were too large by 0.17 eV on average (53% of the measured mean), as an offset and not a factor, and the other hybrids' were larger still. In GaN about 0.07 eV of that comes from how the measured ones are defined. Changes within a host were good to 28%, and those over 0.1 eV had the right sign in 96% of pairs. Ten phonon energies were 37% too low, largely as they leave out the ions beyond the cell.", "light": "Missed. All 16 energies were too low, by 0.45 eV on average (17%; DD-r²SCAN's missed by 12% and HISS's by 11%) and by up to 1.3 in ZnO, though changes over 0.2 eV within a host all had the right sign. Ten widths in GaN were within 11% on average, but their order was unreliable.", "cross_sections": "Missed badly. 30 of 44 got a value. The 16 that release under three times their relaxation energy were off by a median factor of 10, and by up to 10⁵. The other 14 were off by a median factor of about 6,000, and by up to 10¹⁰ or more, nearly all too low, as were all 7 at attractive centres.", "barriers": "Missed. The cross-sections' own had a value for only 11, which missed by 0.02 eV on average, or as much as their size. Of the 16 classical barriers on the curves, 8 were under 0.1 eV, and the rest were 0.12 to 2.3 eV. So a high barrier or a small cross-section here doesn't show that the real capture is slow."}, "known_error": "A random sample, of 69 levels of 25 defects, was repeated in HSE06 in a cell about twice as large, at one k-point. In gaps over 2 eV the levels moved by 0.3% of the gap on average, the relaxation energies by 1.5% of their mean and the barriers by 5% of theirs. In narrower gaps those were 1.3%, 7% and 27%, the last mostly in a few cases. Cross-sections typically moved under twofold, but at worst by over 10⁵ (in Ge). By the later, fuller set of those repeats, about one in nine distances between the minima, and one in seven Huang–Rhys factors, moved by 10% or more. Searching 26 crossings in all coordinates changed their barriers by about 20% of their mean, and lowered 5 by over 0.1 eV. In a small cell, VASP's HSE06 repeated 172 sums of the two relaxation energies to 0.3% of their mean in the wider gaps, and to 0.5% in the narrower. In one more it ended in another electronic state, and was 55% higher. A barrier that rests on an extended curve is rough. Searching 61 defects again, with three times the random moves, found a lower state at 7 of their 183 stable charges (4%).", "definitions": "Q is the mass-weighted distance along the straight line from the higher charge's minimum (x = 0) to the lower's (x = 1). A charge's relaxation energy is its energy at the other's structure above its own minimum. Its phonon energy is from the cell's curvature along Q about that minimum, and its Huang–Rhys factor counts the phonons in its relaxation. A barrier on the curves is the least classical energy at which the two states meet, with the carrier at its band's edge. Tunnelling or a crossing off the line can make a real activation energy far lower, and a repulsive centre's field adds to it. Marcus's is (released − λ)²/4λ, for the mean relaxation energy λ, where the two are within twofold. A capture is inverted if it releases more than the final charge's relaxation energy. Light's energies are vertical ones, between the level and that band's edge. They're given where they lie in the gap and both charges keep the carrier on the defect, and don't show that it glows. A width is at half height, for a Gaussian. It takes one vibration along the line for all those in the cell, and so is narrower than they would give wherever soft and stiff ones both take part. A cross-section is for direct capture by many phonons alone, into one final structure, and is the coefficient over √(3kT/m), with the density-of-states mass. It leaves out capture through excited or hydrogen-like states, other vibrations, Auger capture and light, so a real one can be far larger. The carrier is taken to be in its band, though many oxides trap holes by themselves. A host's atom between the sites, with an empty site beside it, has sometimes just swung aside by about 1 Å, with its bonds whole. A small v is a vacancy.", "notes_with_values_in_HSE06_unless_they_name_another_method": ["In this host HSE06 traps a hole with no defect, about 0.11 eV from its band's edge. So a defect binds one only by as much as its level is deeper than that.", "Some of these results are doubtful; see the notes after them."], "band_gap_eV": {"HSE06": 5.72, "DD-r²SCAN": 6.58, "HISS": 6.58, "r²SCAN": 4.59}, "level_above_valence_band_eV": {"HSE06": 4.88, "DD-r²SCAN": 5.29, "HISS": 5.55, "r²SCAN": 4.05}, "distance_between_the_minima_u½Å": {"HSE06": 2.22, "DD-r²SCAN": 2.27, "HISS": 2.23, "r²SCAN": 2.16}, "longest_move_of_an_atom_Å": {"HSE06": 0.18, "DD-r²SCAN": 0.18, "HISS": 0.18, "r²SCAN": 0.18}, "part_of_each_relaxation_energy_from_ions_beyond_the_cell_eV": 0.28, "states": [{"charge": -2, "net_spin_μB": 0, "structure_in_HSE06": "One W lies 0.63 Å from a 7-fold site of Hf, with 5 O at 1.91 to 2.30 Å and 1 Hf at 2.69 Å. One Zr lies on a 7-fold site of Hf, with 7 O at 2.04 to 2.33 Å. Those two atoms are 2.85 Å apart. Of the host's other atoms, these have drawn together: Hf–O from 3.74 to 2.84 Å.", "relaxation_energy_eV": {"HSE06": 0.9, "DD-r²SCAN": 0.95, "HISS": 0.96, "r²SCAN": 0.85}, "phonon_energy_meV": {"HSE06": 33, "DD-r²SCAN": 33, "HISS": 34, "r²SCAN": 32}, "Huang_Rhys_factor": {"HSE06": 22.0, "DD-r²SCAN": 23.0, "HISS": 23.0, "r²SCAN": 21.0}}, {"charge": -3, "net_spin_μB": 1, "structure_in_HSE06": "One W lies 0.65 Å from a 7-fold site of Hf, with 5 O at 2.02 to 2.26 Å, 1 Hf at 2.62 Å and 1 Zr at 2.82 Å. One Zr lies on a 7-fold site of Hf, with 7 O at 2.02 to 2.34 Å and 1 W at 2.82 Å. Those two atoms are 2.82 Å apart. Of the host's other atoms, these have drawn together: Hf–O from 3.74 to 2.74 Å.", "relaxation_energy_eV": {"HSE06": 0.9, "DD-r²SCAN": 0.95, "HISS": 0.97, "r²SCAN": 0.82}, "phonon_energy_meV": {"HSE06": 33, "DD-r²SCAN": 33, "HISS": 34, "r²SCAN": 32}, "Huang_Rhys_factor": {"HSE06": 22.0, "DD-r²SCAN": 24.0, "HISS": 23.0, "r²SCAN": 20.0}}], "electron_capture": {"reaction": "W_Hf–Zr_Hf(-2) + e⁻ → W_Hf–Zr_Hf(-3)", "centre": "repulsive", "energy_released_eV": {"HSE06": 0.84, "DD-r²SCAN": 1.29, "HISS": 1.03, "r²SCAN": 0.54}, "barrier_on_the_curves_eV": {"HSE06": 0.0, "DD-r²SCAN": 0.03, "HISS": 0.0, "r²SCAN": 0.03}, "Marcus's_barrier_eV": {"HSE06": 0.0, "DD-r²SCAN": 0.03, "HISS": 0.0, "r²SCAN": 0.03}, "emitted_light_eV": {"DD-r²SCAN": 0.34, "HISS": 0.06}, "absorbed_light_that_frees_the_carrier_eV": {"HSE06": 1.75, "DD-r²SCAN": 2.24, "HISS": 1.99, "r²SCAN": 1.39}, "direct_multiphonon_cross_section_at_300_K_cm²": {"HSE06": 9.3e-19, "DD-r²SCAN": 5e-19, "HISS": 9.5e-19, "r²SCAN": 3.7e-19}, "its_range_among_the_hybrids_in_decades": 0.3, "in_HSE06": {"coupling_eV_per_u½Å": 0.021, "coupling_taken_at": "W_Hf–Zr_Hf(-3)", "Sommerfeld_factor_at_300_K": 0.00016, "coefficient_at_300_K_cm³_per_s": 8.7e-12, "cross_section_cm²": {"150 K": 7.6e-20, "450 K": 2.7e-18}, "its_activation_energy_near_300_K_eV": 0.08}}, "hole_capture": {"reaction": "W_Hf–Zr_Hf(-3) + h⁺ → W_Hf–Zr_Hf(-2)", "centre": "attractive", "energy_released_eV": {"HSE06": 4.88, "DD-r²SCAN": 5.29, "HISS": 5.55, "r²SCAN": 4.05}, "barrier_on_the_curves_eV": {"HSE06": "over 2.5", "DD-r²SCAN": "over 2.5", "HISS": "over 2.5", "r²SCAN": "over 2.5"}, "Marcus's_barrier_eV": {"HSE06": "over 2.5", "DD-r²SCAN": "over 2.5", "HISS": "over 2.5", "r²SCAN": "over 2.5"}, "emitted_light_eV": {"HSE06": 3.97, "DD-r²SCAN": 4.34, "HISS": 4.59, "r²SCAN": 3.2}, "its_width_at_0_K_eV": {"HSE06": 0.49, "DD-r²SCAN": 0.5, "HISS": 0.5, "r²SCAN": 0.48}, "absorbed_light_that_frees_the_carrier_eV": {"DD-r²SCAN": 6.24, "HISS": 6.52}, "doubts_on_the_cross_section": "In HSE06 the capture releases over three times its relaxation energy, where one vibration gives far too little, and other routes usually take over. An attractive centre often captures much faster through its hydrogen-like states.", "direct_multiphonon_cross_section_at_300_K_cm²": {"HSE06": "under 1e-24", "DD-r²SCAN": "under 1e-24", "HISS": "under 1e-24", "r²SCAN": "under 1e-24"}, "in_HSE06": {"coupling_eV_per_u½Å": 0.0052, "coupling_taken_at": "W_Hf–Zr_Hf(-2)", "Sommerfeld_factor_at_300_K": 45.0}}, "agreement_between_methods": {"the_level_lies": {"in the gap's upper half": "HSE06, DD-r²SCAN, HISS and r²SCAN"}, "the_lower_barrier_on_the_curves_is": {"the electron's": "HSE06, DD-r²SCAN, HISS and r²SCAN"}, "the_electron's_capture_is": {"not inverted": "HSE06 and r²SCAN", "inverted": "DD-r²SCAN and HISS"}, "the_hole's_capture_is": {"inverted": "HSE06, DD-r²SCAN, HISS and r²SCAN"}, "range_of_λ_among_the_hybrids_as_percent_of_its_mean": 7}, "atoms_in_HSE06": {"orbital_that_takes_the_carrier": "By Löwdin's projections at x = 0.5 and one k-point, which can make like atoms differ, it has 66% on W1 (mostly d), and 2% on the half of the atoms that is furthest from the defect.", "bonds_and_near_distances_that_change_most_Å_from_-2_to_-3": ["Hf1–O11 2.480 → 2.594", "O1–W1 1.915 → 2.025", "Hf2–O3 2.842 → 2.735", "O5–W1 2.081 → 2.159", "O2–W1 1.988 → 2.062", "Hf3–O1 2.100 → 2.028"], "columns": "atom | place at x = 0, in Å from the defect's middle | move to x = 1, in Å | moments at x = 0 and 1, in μB | Bader charges likewise", "nearest_atoms": ["W1 | 0.31 -0.92 -1.05 | -0.05 -0.01 0.05 | 0.00 0.73 | 1.69 1.35", "Zr1 | -0.31 0.92 1.05 | -0.01 0.01 0.00 | 0.00 -0.01 | 2.50 2.44", "O1 | 1.17 0.27 -2.28 | 0.04 -0.01 -0.05 | 0.00 0.04 | -1.32 -1.34", "O2 | 1.74 -2.29 -1.25 | 0.10 0.08 -0.11 | 0.00 0.04 | -1.30 -1.32", "O3 | 0.40 -1.00 1.04 | -0.03 0.02 0.08 | 0.00 0.01 | -1.30 -1.31", "O4 | 1.41 2.00 1.33 | 0.00 0.02 0.01 | 0.00 0.00 | -1.37 -1.38", "O5 | -1.53 -0.07 -0.56 | -0.12 0.03 0.06 | 0.00 0.03 | -1.38 -1.39", "O6 | 0.30 0.47 3.12 | -0.01 0.04 0.03 | 0.00 0.00 | -1.35 -1.35", "O7 | -1.03 2.46 -0.40 | 0.01 0.03 0.00 | 0.00 0.01 | -1.41 -1.42", "O8 | -2.00 -0.15 2.07 | -0.01 0.00 0.03 | 0.00 0.00 | -1.41 -1.41", "O9 | -0.97 -2.70 -0.37 | -0.01 -0.01 0.00 | 0.00 0.01 | -1.38 -1.39", "O10 | -1.47 2.56 2.24 | -0.01 0.01 0.01 | 0.00 0.00 | -1.41 -1.41", "Hf1 | 2.37 -1.53 0.57 | -0.05 0.03 -0.05 | 0.00 0.01 | 2.55 2.45", "Hf2 | -0.78 -1.17 3.62 | 0.01 0.01 -0.02 | 0.00 0.00 | 2.76 2.76", "Hf3 | 2.92 1.39 -1.97 | -0.04 -0.03 -0.01 | 0.00 0.01 | 2.76 2.74", "Hf4 | 2.94 -3.77 -1.98 | 0.00 0.03 0.00 | 0.00 0.02 | 2.76 2.74", "O11 | 3.71 -2.69 2.32 | 0.02 -0.02 0.02 | 0.00 0.00 | -1.41 -1.40"]}, "curves_in_HSE06": {"columns": "x | Q in u½Å | the cell's energy in eV above its own minimum, of W_Hf–Zr_Hf(-2) | of W_Hf–Zr_Hf(-3). Brackets mark a point that the curve leaves out, as one charge's electrons are changing their state there or before it, and a dash one that wasn't obtained.", "points": ["-2.00 | -4.45 | 2.607 | –", "-1.48 | -3.28 | 1.404 | –", "-0.97 | -2.16 | 0.603 | (1.889)", "-0.47 | -1.05 | 0.142 | 1.288", "0.00 | 0.00 | 0.000 | 0.615", "0.25 | 0.55 | 0.039 | 0.350", "0.50 | 1.11 | 0.156 | 0.157", "0.75 | 1.66 | 0.350 | 0.039", "1.00 | 2.22 | 0.620 | 0.000", "1.47 | 3.27 | 1.334 | 0.142", "1.97 | 4.38 | 2.373 | 0.600", "2.49 | 5.52 | 3.733 | 1.397", "3.03 | 6.73 | 5.482 | 2.595"]}, "host_crystal": {"primitive_cell_Å": ["5.1136 0.0000 -0.0068", "0.0000 5.1816 0.0000", "-0.8647 0.0000 5.2237"], "supercell_matrix": [[-1, 2, -1], [1, 2, 1], [2, -1, -1]], "nearest_image_Å": 12.4, "means_over_directions_in_r²SCAN": {"optical_permittivity": 4.55, "static_permittivity": 17.6, "mean_longitudinal_optical_phonon_meV": 83}, "masses_of_one_band_and_valley_in_HSE06": {"electron": {"density_of_states": 1.6, "harmonic_mean": 1.3}, "hole": {"density_of_states": 3.1, "harmonic_mean": 2.7}}}, "notes_on_the_results": {"notes_with_values_in_HSE06_unless_they_name_another_method": ["This W_Hf–Zr_Hf(-2) lies 0.23 eV above the lowest that was found at that charge, and so is metastable. The level between the two charges' lowest states is at 5.11 eV from the valence band's edge.", "W_Hf–Zr_Hf(-2) is never the lowest charge (a negative U), by at least 0.22 eV: -1 and -3 are equal at 5.33 eV from the valence band's edge.", "At the other charge's structure W_Hf–Zr_Hf(-2) has a lower electronic state than the one whose values are given: by 0.07 eV in DD-r²SCAN (net spin 0 μB).", "In the search for starts this pair at -2 lay above its separated parts at every Fermi level, so there it isn't bound, and would last only while they can't move."]}, "run_times": ["HSE06 relaxation and search for lower electronic states in our DFT code, 4 runs (144 atoms): 40 to 80 s each on one H100.", "HSE06 in our DFT code: both charges' relaxations, the points of both curves, and the searches for lower electronic states (144 atoms): 340 s on one H100.", "HSE06 relaxation of the perfect supercell, and band edges in the primitive cell, in our DFT code (144 atoms): 19 s on one H200.", "HSE06 electron–phonon couplings with the band edges in our DFT code (144 atoms): 178 s on one H100.", "DD-r²SCAN in our DFT code: both charges' relaxations, the points of both curves, and the searches for lower electronic states (144 atoms): 485 s on one H100.", "DD-r²SCAN relaxation of the perfect supercell, and band edges in the primitive cell, in our DFT code (144 atoms): 17 s on one H200.", "HISS in our DFT code: both charges' relaxations, the points of both curves, and the searches for lower electronic states (144 atoms): 516 s on one H100.", "HISS relaxation of the perfect supercell, and band edges in the primitive cell, in our DFT code (144 atoms): 49 s on one H200.", "r²SCAN in our DFT code: both charges' relaxations, the points of both curves, and the searches for lower electronic states (144 atoms): 1,557 s on 32 vCPUs (Intel Xeon 6975P-C).", "r²SCAN relaxation of the perfect supercell, and band edges in the primitive cell, in our DFT code (144 atoms): 20 s on 32 vCPUs (AMD EPYC)."]}